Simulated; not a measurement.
{"formula": "TiPt5Ga", "space_group": "P4/mmm", "property": "surface energy and work function", "of": {"face": "(1 0 0)", "terminations": ["TiPt2, with Pt3Ga at 1.97 Å beneath it as cut", "Pt3Ga, with TiPt2 at 1.97 Å beneath it as cut"]}, "method": {"name": "r²SCAN on a slab", "program": "dft", "known_error": "In our r²SCAN tests, work functions were 0.2 eV too low on average and up to 0.7 (37 faces of 16 crystals), and five elements' mean surface energies within 21% of measurement; compounds' are untested."}, "notes": ["The surface stress is rough: in our test on one face of a metal, it went from 0.8 to 1.9 N/m with the mesh and the thickness.", "The cut breaks 21.5 Pt–Pt (2.76 to 2.78 Å), 14.3 Ti–Pt (2.76 to 2.78 Å) and 7.2 Pt–Ga (2.55 Å) bonds per nm², for the two new faces together.", "The slab's two sides differ, so its energy and stress are their means, and any pair of numbers is in the order of the terminations.", "The slab is bare and stoichiometric. A learned potential (PET-OMat) chose its cut and starting positions, from which r²SCAN relaxed it, with its middle held. A reconstruction may have been missed, and no other thickness was tried.", "The values leave out spin–orbit coupling."], "structure": {"cell": {"a": 3.937, "c": 7.083}, "sites": [["Ti", "1a", 0, 0, 0], ["Pt", "1c", 0.5, 0.5, 0], ["Pt", "4i", 0, 0.5, 0.2721], ["Ga", "1d", 0.5, 0.5, 0.5]], "relaxed_in": "r²SCAN", "starting_structure": "a calculated one from the Alexandria database", "slab": {"atoms": 28, "thickness_A": 15.7, "surface_cell": {"a": 3.94, "b": 7.08, "gamma": 90.0}}}, "values": {"mean_surface_energy_J_per_m2": 2.22, "work_function_eV": [4.97, 5.12], "mean_tensile_surface_stress_averaged_over_directions_N_per_m": 1.9, "outer_atoms_move_out_from_slab_middle_A": [{"Ti": -0.24, "Pt": 0.1}, {"Pt": -0.09, "Ga": 0.1}]}, "ground_state": {"method": "r²SCAN", "program": "dft", "energy_above_hull_meV_per_atom": 0, "magnetic_order": "none"}, "notes_on_the_results": {"notes": ["Another cut of this face gives 2.23 J/m²."]}, "run_times": {"this_property": ["The learned potential PET-OMat, first guess at the structure, which DFT may not use (7 atoms): 24 s on 4 vCPUs (AMD EPYC).", "The learned potential PET-OMat, screening and relaxations of candidate slabs, 3 runs (at most 112 atoms): from 32 s (1 face) to 3.8 min (13 faces) on 16 vCPUs, summing to 4.9 min.", "r²SCAN relaxation in a fixed cell, 6 runs (cell with vacuum): from 17 s (14 atoms, 100 k-points, 5 steps) to 2.2 min (56 atoms, 25 k-points, 5 steps) on 16 vCPUs, summing to 5.8 min.", "r²SCAN single point, 4 runs: from 41 s (7 atoms, 1,960 k-points) to 85 s (14 atoms, 196 k-points, cell with vacuum) on 4 vCPUs (Intel Xeon), summing to 4.4 min.", "r²SCAN single point, 8 runs: from 22 s (14 atoms, 952 k-points) to 74 s (14 atoms, 931 k-points) on 16 vCPUs, summing to 6.1 min.", "Together these used 4.8 vCPU-hours.", "These runs were for 6 cuts of its faces together."]}}